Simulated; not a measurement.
{"formula": "MgSiO3", "space_group": "C2/c", "property": "point defect", "of": {"defect": "Cl on O's site", "site": ["O", "8f", 0.1211, 0.2656, 0.1322]}, "method": {"name": "r²SCAN supercell at one k-point, searched from several starting structures in PBEsol, corrected for its size, and set against HSE06's band edges", "program": "VASP 6.6.1, with our DFT code for the band edges and the permittivity, and pydefect 0.10.1 for the correction", "known_error": "Twenty donors' levels were 0.15 eV from measured ones on average, but the seven deeper than 0.1 eV were 0.4 off and the worst 1.4; formation energies were 0.5 eV off for Schottky and Frenkel pairs, nearly all in halides, and a like calculation of neutral oxygen vacancies was 0.8 eV off."}, "notes": ["Charges from +1 to −1 were calculated, in a supercell of 80 atoms whose images lie 9.6 Å apart. There, at one mean-value k-point, away from Γ, VASP relaxed twelve defect structures with PBEsol, and then, with r²SCAN, the best at each charge that the defect held. A relaxation stops, often at its first step in the second functional, once it is predicted to gain under 4 meV more in the first or 8 meV in the second, and that gain is counted. One that runs out of steps may have up to 50 meV left. The size correction (after Kumagai and Oba) uses a static permittivity of 6.1 to 8.3 by axis. Of three sites it is on the one that is lowest at a charge of +1, by 0.57 and 0.79 eV in PBEsol. Its other charges were started only there, and on another site its levels may differ.", "The remaining notes are on the crystal's structure and ground state.", "A real form can lie above another if it is made at high pressure or temperature. DFT can also misrank two forms, as r²SCAN puts rutile above anatase, and hcp Co above bcc.", "The gap in r²SCAN is typically 20 to 30% too narrow, by our tests."], "caution": "Some of these results are doubtful; see the notes after them.", "structure": {"cell": {"a": 9.39, "b": 8.818, "c": 4.993, "beta": 102.45}, "sites": [["Mg", "4e", 0, 0.0958, 0.25], ["Mg", "4e", 0, 0.7286, 0.25], ["Si", "8f", 0.2017, 0.4095, 0.2853], ["O", "8f", 0.1211, 0.2656, 0.1322], ["O", "8f", 0.1218, 0.0916, 0.6408], ["O", "8f", 0.1469, 0.4419, 0.5785]], "relaxed_in": "r²SCAN", "starting_structure": "a calculated one from the Materials Project"}, "values": {"host_band_gap_eV": 6.64, "stable_charges": [1, -1], "further_charges_may_be_stable": true, "transition_levels": [{"charges": "+1/-1", "above_valence_band_eV": 5.49, "below_conduction_band_eV": 1.15}], "formation_energy_with_fermi_level_at_valence_band_top_eV": {"+1": -1.23, "0": 4.31, "-1": 9.76}, "formation_energy_with_fermi_level_in_mid_gap_eV": 2.09, "growth_for_these_energies": {"favours_the_defect": "most", "chemical_potentials_from_elements_at_0_K_eV": {"Cl": -2.39, "O": -4.53}, "in_equilibrium_with": ["elemental Si", "solid Mg₂SiO₄ from the Materials Project", "solid MgCl₂ from the Materials Project"]}, "capture_of_a_carrier": {"charge_before": -1, "captures": "hole", "zero_phonon_line_eV": 5.45, "relaxation_energy_eV": 1.96, "mean_phonon_energy_meV": 87, "huang_rhys_factor": 22.4, "classical_barrier_to_nonradiative_capture_eV": 1.55, "emission_peak_if_radiative_eV": 3.49, "emission_width_at_300_K_eV": 1.01}}, "ground_state": {"method": "r²SCAN", "program": "our DFT code", "energy_above_hull_meV_per_atom": 9, "magnetic_order": "none"}, "notes_on_the_results": {"notes": ["Aligned by the mean electrostatic potential, HSE06's valence-band top lies 0.88 eV below r²SCAN's, and its conduction-band bottom 0.20 eV above r²SCAN's, whose gap is 5.55 eV with the supercell's settings. Unless it is said below, a deep level stays put while those edges move, so its depth changes by that edge's shift.", "The level (+1/−1) takes more than one electron at once, but there the charge 0 lies 0.04 eV higher, so near that a negative U isn't shown.", "At a charge of +1, it has 1 Si at 2.04 Å and 2 Mg at 2.35 to 2.39 Å, where O had 1 Si at 1.59 Å and 2 Mg at 2.00 to 2.04 Å, and lies 0.3 Å off the site. At a charge of −1, it has 2 Mg at 2.29 to 2.35 Å, 1 Si at 2.32 Å and 2 O at 2.71 to 2.74 Å, where O had 1 Si at 1.59 Å, 2 Mg at 2.00 to 2.04 Å and 2 O at 2.61 to 2.74 Å, and one Si atom has moved 0.8 Å away from the defect's site.", "These energies put the crystal 2 meV per atom above its competing phases of other formulas, which is within the functional's error, so it is taken as level with them, which narrows the chemical potentials' range or fixes them.", "At a charge of −1 the defect can capture a hole from the valence-band top, which frees 5.45 eV. The atoms then move, by 2.0 amu^½ Å in mass-weighted distance, and give 1.96 eV to phonons, so the emission peaks at 3.49 eV. Of that relaxation, 0.37 eV is the correction for the cell's size, mostly for the ions' polarisation beyond it. The motion and its forces are only those within the cell. By the forces that set off that motion, the phonons' mean energy is 87 meV, and so the Huang–Rhys factor is 22. That makes the band 0.97 eV wide at half its height in the cold, and 1.01 eV at 300 K. The two states' parabolas cross 1.6 eV up, which is the classical barrier to capture without light. Any error in HSE06's gap passes into these energies. This capture is at the level (0/−1), 5.45 eV above the valence-band top and 1.19 eV below the conduction-band bottom. That isn't among the levels above, since the state at a charge of 0 misses being stable by 0.04 eV where it comes nearest. In that state, with one unpaired electron and 55% of the atoms' spin on one Si and one O, it has 1 Si at 2.22 Å and 2 Mg at 2.32 to 2.37 Å, where O had 1 Si at 1.59 Å and 2 Mg at 2.00 to 2.04 Å. Stiff modes rule the phonons' mean energy, so the Huang–Rhys factor is a lower bound. The hole is taken from its band's edge, though by this method it first traps itself in this crystal, by 0.91 eV, which would lower the zero-phonon line by as much. In our tests in GaN, this method's emission peaks were 0.15 to 0.9 eV too low.", "Cl₂ and O₂ are taken as no richer than at 1000 K and 1 bar, and all else is at 0 K. With the Fermi level less than 1.23 eV above the valence-band top its energy is below zero, so it would form until it had pushed the Fermi level back.", "Only the nearest neighbours are listed, so longer bonds may be left out. HSE06 often makes so wide a gap too narrow, by a few tenths of an eV or, in the widest, by over 2 eV, so levels may lie further from one edge or both than is given, and one just inside the true gap may be missed. The edges' error also passes into the formation energies of charged states, and of those with a shallow or localised carrier.", "The remaining notes are on the crystal's structure and ground state.", "The crystal lies 9 meV per atom above another structure of this formula, a measured one (COD 1548551) in space group P2_1/c."]}, "run_times": {"this_property": ["Our DFT code, r²SCAN single point (20 atoms, 48 k-points): 9 s on 4 vCPUs (AMD EPYC).", "Our DFT code, HSE06 single point with band energies (20 atoms, 36 k-points, bands at 1 k-point): 38 s on 16 vCPUs (AMD EPYC).", "Our DFT code, r²SCAN single point with band energies (20 atoms, 90 k-points, bands at 4 k-points): 12 s on 4 vCPUs (AMD EPYC).", "Our DFT code, r²SCAN DFPT Γ-point phonons, permittivity and Born charges with their ground state (20 atoms, 48 k-points, further k-points of its own for the field's response): 43 s on 16 vCPUs (AMD EPYC).", "pydefect, finite-size charge corrections, 12 runs: 2 to 3 s each on 4 vCPUs (AMD EPYC), summing to 32 s.", "Its runs, timed or not, include those on the perfect crystal, and any on an element, but not those behind its hull of competing phases."]}}